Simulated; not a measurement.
{"material": "amorphous SiO₂/largely crystalline HfO₂ with an oxide layer of 50% Bi and 50% Rb", "family": "dipole layers between amorphous silica and largely crystalline hafnia", "design": {"dopant": "Rb", "codopant": "Bi", "share": 50}, "added_cations_1e14_per_cm2": {"Bi": 3.63, "Rb": 3.63}, "method": "Learned potentials made this structure. NEP89 quenched the two films, and PET-MAD relaxed them, and then, with every mass set to 25 u, melted the middle of the stack at 5000 K, held it at 3200 K for 4.5 ps, cooled it to 1400 K in 9 ps and then to 100 K, and relaxed it. r²SCAN at 500 eV (PAW, Γ point, dipole correction) then relaxed it for up to 12 steps, towards 0.12 eV/Å. Atoms tagged 0 stayed where the potentials put them, and those tagged 2 moved as one body. The undoped stacks' and crystalline oxides' values were calculated beforehand in the DFT code, with the same PAW files. A threshold shift is the vacuum step of a blank, which is the same stack with a layer of HfO₂, less this stack's.", "check_against_measurements": "This method missed its check: for six elements, differences between mean shifts were 0.32 V off, where 0.25 was allowed and predicting no change gives 0.44. That supports a large change's direction, and not its size. The other quantities are unchecked. No measured shift was compared for Bi. No measured shift was compared for Rb.", "limits": "There is no silicon channel, gate metal or fixed charge, and the layer was put at the interface by hand. The potentials have no explicit long-range electrostatics. PET-MAD's energies favour large dipoles more than r²SCAN's do, so it probably exaggerates differences between layers. The slab's free faces can set its gap. The melt's height is fixed by an assumed volume for each oxide, which the added thickness mostly repeats.", "note": "This is one small glass. Its step scatters from glass to glass by 0.6 to 1.2 V, depending on the layer, so only the mean of many is a prediction. A state's shares are as the DFT code divides it among the atoms, and another division would give other shares.", "zero_of_the_shifts": "The blank only adds HfO₂ to HfO₂, which should shift nothing, yet its vacuum step lies 0.26 ± 0.05 V from that of the stack with no layer, for an unknown cause. So the zero of these shifts is unsure by about that much, and those from the blank were mostly more negative than the measured ones.", "threshold_shift_of_all_cells_V": {"mean": -1.422, "standard_error": 0.084, "cells": 125, "mean_from_the_stack_with_no_layer": -1.171}, "r2SCAN": {"vacuum_step_hafnia_less_silica_eV": -1.149, "slab_gap_eV": 3.423, "highest_filled_state_shares": {"O": 0.79, "Si": 0.01, "Hf": 0.02, "Rb": 0.01, "Bi": 0.17}, "lowest_empty_state_shares": {"O": 0.41, "Si": 0.02, "Hf": 0.03, "Rb": 0.07, "Bi": 0.47}, "threshold_shift_V": -0.279, "largest_force_left_eV_per_angstrom": 0.082, "dopants": {"Bi": {"effective_coordination_number": 3.49, "oxygen_bond_angstrom": 2.144, "share_of_its_oxygens_on_Si": 0.64, "share_of_its_oxygens_on_Hf": 0.36}, "Rb": {"effective_coordination_number": 5.43, "oxygen_bond_angstrom": 2.982, "share_of_its_oxygens_on_Si": 0.37, "share_of_its_oxygens_on_Hf": 0.68}}, "Si_O_Si_bridges": 44, "oxygens_on_one_Si": 9, "O_O_bonds": 0}, "structure_from_the_learned_potentials": {"cell_angstrom": [10.5, 10.5, 30.0], "elements": "O Si Si Si O O O Si O O O Si Si O Si O Si Si Si O Si O O Si O O O Si Si O O O O O Si O O Si O O Si O O O O Si O O Si O O O O Si O Si O O O Si Si O O Si O O O O O O O O O O O O O O O Hf O O O Hf O O O Hf O O Hf O Hf O O O O Hf O O O Hf O O Hf O O Hf Hf Hf O O O Hf O Hf O O O O O Hf Hf Hf Hf O O O Hf Hf O O Hf O O O Hf Hf Hf O Hf O O O O O Rb O O O O O Bi Bi Rb Bi O Bi Rb Rb", "tags": "0011110000011011100100011010011000111010011111001101010011111000110111101221211111121212122121112112222112212112212122121212211112221222112122211111111111111111", "positions_angstrom": [[3.377, 3.662, 6.122], [4.443, 4.417, 7.106], [7.002, 6.301, 9.353], [3.689, 0.704, 12.467], [7.893, 6.947, 13.998], [3.3, 9.507, 18.834], [4.053, 10.207, 8.57], [3.452, 9.07, 7.567], [10.32, 10.194, 5.935], [0.429, 7.787, 7.218], [9.6, 4.135, 7.433], [3.531, 8.317, 12.1], [4.793, 10.08, 9.979], [0.727, 4.237, 5.478], [4.445, 5.61, 12.808], [4.106, 0.692, 10.918], [0.538, 7.358, 11.479], [1.226, 7.245, 8.567], [0.24, 4.218, 8.552], [3.65, 5.094, 14.169], [5.361, 7.169, 7.05], [0.87, 9.965, 8.39], [9.397, 2.346, 5.444], [6.591, 1.326, 13.152], [0.795, 1.244, 10.288], [4.699, 8.564, 6.663], [7.517, 2.38, 10.187], [9.644, 3.925, 5.846], [10.428, 0.563, 9.065], [2.063, 7.668, 11.966], [8.986, 0.17, 9.797], [4.219, 6.012, 6.983], [7.773, 5.666, 8.077], [6.551, 6.678, 6.058], [1.472, 2.28, 11.35], [3.823, 5.243, 11.327], [10.09, 3.792, 9.915], [0.819, 9.331, 6.89], [4.944, 1.224, 13.348], [2.749, 7.837, 8.405], [1.814, 3.294, 6.324], [6.47, 4.962, 10.121], [2.313, 1.556, 12.572], [3.374, 9.685, 12.968], [6.004, 5.197, 12.806], [6.599, 4.839, 16.952], [6.019, 4.172, 6.713], [0.948, 5.666, 8.663], [7.567, 0.774, 10.348], [6.357, 10.391, 9.688], [9.992, 1.498, 7.812], [7.232, 0.766, 14.502], [1.41, 1.772, 5.914], [3.96, 3.922, 10.286], [2.364, 9.515, 6.439], [7.235, 5.285, 6.568], [4.405, 7.259, 12.962], [5.179, 3.099, 10.951], [0.538, 7.792, 9.929], [9.981, 4.341, 11.418], [6.789, 3.607, 11.081], [4.112, 3.984, 8.63], [5.928, 7.349, 8.578], [10.37, 1.303, 6.23], [7.911, 7.134, 10.389], [0.335, 3.158, 12.186], [1.483, 3.366, 7.922], [6.933, 2.847, 12.704], [4.424, 8.68, 10.773], [8.391, 4.443, 11.716], [2.508, 3.214, 10.543], [8.346, 4.826, 5.451], [8.49, 3.977, 20.341], [3.384, 5.313, 22.738], [10.383, 0.062, 22.735], [8.67, 1.462, 20.863], [6.883, 7.84, 22.548], [5.174, 3.98, 20.653], [3.284, 1.499, 18.888], [3.366, 8.106, 20.419], [5.047, 6.702, 20.907], [1.623, 1.46, 20.913], [5.097, 9.195, 20.616], [10.384, 3.839, 24.124], [0.013, 9.476, 18.853], [8.632, 2.545, 24.495], [3.371, 6.764, 18.871], [1.634, 1.175, 23.018], [5.367, 0.446, 17.041], [5.133, 7.797, 24.503], [3.384, 3.837, 24.121], [8.567, 0.049, 17.086], [5.135, 1.174, 23.018], [8.67, 9.171, 20.618], [1.613, 6.666, 20.797], [6.971, 1.441, 18.96], [3.382, 2.586, 22.534], [8.686, 0.105, 19.144], [5.115, 1.427, 20.804], [1.638, 4.985, 24.555], [3.384, 0.059, 22.732], [8.634, 6.431, 23.035], [1.633, 2.545, 24.488], [8.105, 5.462, 17.025], [1.662, 5.398, 19.066], [8.634, 10.242, 24.552], [10.384, 5.315, 22.742], [6.87, 8.099, 20.435], [10.383, 9.094, 24.13], [1.647, 0.174, 19.359], [3.399, 4.232, 18.852], [5.134, 2.544, 24.49], [10.376, 2.59, 22.537], [8.749, 5.566, 19.077], [5.134, 4.984, 24.553], [10.42, 8.066, 20.421], [10.375, 7.842, 22.549], [8.631, 7.798, 24.51], [1.928, 5.288, 16.832], [6.882, 2.588, 22.535], [6.372, 4.025, 15.587], [8.633, 1.178, 23.02], [6.838, 2.786, 20.42], [5.136, 6.426, 23.031], [6.885, 3.837, 24.123], [8.746, 6.668, 20.856], [6.859, 9.425, 18.889], [10.404, 4.265, 18.761], [5.09, 0.15, 19.087], [3.384, 9.093, 24.127], [6.886, 5.313, 22.74], [1.635, 10.24, 24.549], [10.344, 2.857, 20.365], [5.133, 10.24, 24.55], [1.631, 7.798, 24.502], [8.636, 4.986, 24.556], [5.009, 5.49, 19.26], [3.377, 2.845, 20.395], [6.884, 9.092, 24.129], [1.612, 3.955, 20.57], [1.634, 6.428, 23.032], [6.885, 0.06, 22.735], [3.382, 7.838, 22.546], [10.383, 6.78, 18.795], [6.4, 4.035, 18.373], [9.984, 8.219, 12.34], [10.008, 8.186, 16.303], [0.203, 5.763, 11.686], [5.254, 5.853, 17.034], [6.866, 6.574, 19.1], [7.274, 0.425, 11.946], [1.648, 9.235, 20.79], [7.715, 4.82, 13.945], [3.386, 6.35, 15.911], [10.435, 3.1, 16.365], [7.882, 8.149, 12.238], [10.467, 1.497, 18.888], [7.126, 1.473, 16.563], [6.454, 8.488, 16.192], [3.776, 2.641, 16.092]]}, "structure_after_r2SCAN": {"cell_angstrom": [10.5, 10.5, 30.0], "elements": "O Si Si Si O O O Si O O O Si Si O Si O Si Si Si O Si O O Si O O O Si Si O O O O O Si O O Si O O Si O O O O Si O O Si O O O O Si O Si O O O Si Si O O Si O O O O O O O O O O O O O O O Hf O O O Hf O O O Hf O O Hf O Hf O O O O Hf O O O Hf O O Hf O O Hf Hf Hf O O O Hf O Hf O O O O O Hf Hf Hf Hf O O O Hf Hf O O Hf O O O Hf Hf Hf O Hf O O O O O Rb O O O O O Bi Bi Rb Bi O Bi Rb Rb", "tags": "0011110000011011100100011010011000111010011111001101010011111000110111101221211111121212122121112112222112212112212122121212211112221222112122211111111111111111", "positions_angstrom": [[3.377, 3.662, 6.122], [4.443, 4.417, 7.106], [7.021, 6.322, 9.348], [3.758, 0.683, 12.436], [7.879, 7.022, 13.864], [3.378, 9.563, 18.521], [4.053, 10.207, 8.57], [3.452, 9.07, 7.567], [10.32, 10.194, 5.935], [0.429, 7.787, 7.218], [9.6, 4.135, 7.433], [3.673, 8.296, 12.046], [4.867, 10.089, 9.928], [0.727, 4.237, 5.478], [4.547, 5.599, 12.725], [4.198, 0.684, 10.897], [0.667, 7.325, 11.485], [1.226, 7.245, 8.567], [0.24, 4.218, 8.552], [3.708, 5.126, 14.058], [5.361, 7.169, 7.05], [0.87, 9.965, 8.39], [9.397, 2.346, 5.444], [6.618, 1.326, 13.038], [0.81, 1.221, 10.291], [4.699, 8.564, 6.663], [7.566, 2.418, 10.106], [9.644, 3.925, 5.846], [10.428, 0.563, 9.065], [2.208, 7.628, 11.924], [8.998, 0.16, 9.785], [4.219, 6.012, 6.983], [7.773, 5.666, 8.077], [6.551, 6.678, 6.058], [1.516, 2.242, 11.345], [3.885, 5.242, 11.264], [10.163, 3.746, 9.922], [0.819, 9.331, 6.89], [4.977, 1.294, 13.305], [2.749, 7.837, 8.405], [1.814, 3.294, 6.324], [6.518, 4.984, 10.118], [2.345, 1.474, 12.548], [3.514, 9.652, 12.938], [6.088, 5.132, 12.711], [6.658, 4.889, 16.706], [6.019, 4.172, 6.713], [0.948, 5.666, 8.663], [7.566, 0.812, 10.233], [6.393, 10.438, 9.51], [9.992, 1.498, 7.812], [7.298, 0.662, 14.316], [1.41, 1.772, 5.914], [4.005, 3.9, 10.274], [2.364, 9.515, 6.439], [7.235, 5.285, 6.568], [4.581, 7.251, 12.88], [5.242, 3.091, 10.916], [0.574, 7.789, 9.946], [10.065, 4.321, 11.411], [6.844, 3.624, 11.054], [4.112, 3.984, 8.63], [5.928, 7.349, 8.578], [10.37, 1.303, 6.23], [7.956, 7.166, 10.351], [0.405, 3.14, 12.195], [1.483, 3.366, 7.922], [7.039, 2.832, 12.634], [4.549, 8.682, 10.72], [8.476, 4.456, 11.661], [2.57, 3.166, 10.56], [8.346, 4.826, 5.451], [8.561, 4.034, 20.057], [3.454, 5.373, 22.425], [10.453, 0.122, 22.422], [8.752, 1.514, 20.551], [6.953, 7.9, 22.234], [5.24, 4.045, 20.37], [3.345, 1.561, 18.577], [3.434, 8.171, 20.103], [5.105, 6.775, 20.598], [1.695, 1.517, 20.599], [5.165, 9.26, 20.311], [10.454, 3.899, 23.81], [0.082, 9.523, 18.556], [8.702, 2.606, 24.182], [3.437, 6.826, 18.54], [1.703, 1.236, 22.704], [5.441, 0.531, 16.756], [5.202, 7.858, 24.19], [3.454, 3.898, 23.807], [8.665, 0.098, 16.812], [5.205, 1.235, 22.704], [8.74, 9.223, 20.324], [1.688, 6.73, 20.487], [7.053, 1.502, 18.662], [3.452, 2.647, 22.221], [8.769, 0.153, 18.861], [5.182, 1.494, 20.485], [1.707, 5.046, 24.241], [3.453, 0.12, 22.418], [8.703, 6.491, 22.722], [1.703, 2.605, 24.175], [8.166, 5.51, 16.72], [1.708, 5.45, 18.78], [8.704, 10.302, 24.238], [10.454, 5.375, 22.429], [6.939, 8.156, 20.129], [10.452, 9.155, 23.817], [1.716, 0.228, 19.056], [3.467, 4.296, 18.565], [5.203, 2.604, 24.176], [10.446, 2.651, 22.223], [8.816, 5.613, 18.79], [5.204, 5.044, 24.24], [10.491, 8.121, 20.113], [10.444, 7.902, 22.235], [8.701, 7.859, 24.196], [1.931, 5.375, 16.591], [6.952, 2.648, 22.222], [6.415, 4.041, 15.367], [8.703, 1.238, 22.707], [6.904, 2.856, 20.117], [5.206, 6.487, 22.718], [6.955, 3.898, 23.81], [8.815, 6.723, 20.547], [6.934, 9.484, 18.593], [10.459, 4.31, 18.46], [5.161, 0.212, 18.791], [3.454, 9.154, 23.813], [6.955, 5.374, 22.426], [1.705, 10.301, 24.235], [10.41, 2.908, 20.056], [5.202, 10.3, 24.236], [1.701, 7.859, 24.188], [8.705, 5.046, 24.242], [5.071, 5.548, 18.984], [3.44, 2.902, 20.091], [6.954, 9.153, 23.816], [1.67, 4.01, 20.27], [1.704, 6.488, 22.718], [6.954, 0.12, 22.422], [3.451, 7.898, 22.233], [10.441, 6.828, 18.493], [6.495, 4.089, 18.125], [10.141, 8.167, 12.393], [10.074, 8.201, 15.959], [0.322, 5.729, 11.68], [5.327, 5.902, 16.783], [6.936, 6.63, 18.802], [7.181, 0.421, 11.792], [1.72, 9.298, 20.481], [7.828, 4.89, 13.862], [3.427, 6.441, 15.747], [10.615, 3.158, 16.042], [8.037, 8.241, 12.153], [10.547, 1.551, 18.574], [7.23, 1.523, 16.306], [6.512, 8.565, 15.938], [3.834, 2.717, 15.878]]}, "run_times": ["melt and quench of 2 cells with the learned potential PET-MAD, 64 runs (160 atoms): 1,852 to 6,949 s each on 4 vCPUs (AMD EPYC, Intel Xeon).", "r²SCAN relaxation, 125 runs (160 atoms): 99 to 931 s each on 16 vCPUs (AMD EPYC, Intel Xeon).", "HSE06 single point, 3 runs (160 atoms): 389 to 431 s each on 16 vCPUs (AMD EPYC)."]}